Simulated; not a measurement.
{"formula": "K2Cu3RhF12", "space_group": "C2", "property": "effective masses", "method": {"name": "r²SCAN without spin–orbit coupling or phonons, as the bare bands' conductivity masses, averaged over each edge's carriers at 300 K", "program": "The DFT code and BoltzTraP2 26.3.1"}, "notes": ["A carrier's mass is the harmonic mean over directions.", "The distance to the next band is the least at one k-point, among the states within 0.1 eV of the edge.", "The moments are held in their order, which a real crystal may have lost at 300 K. Another order, even of nearly the same energy, can halve or double a heavy mass.", "Values are capped at 50 mₑ. A heavier mass is only rough, and the interpolation's noise can make it far too light.", "The remaining notes are on the crystal's structure and ground state.", "r²SCAN can choose the wrong magnetic order, or give one to a crystal that really has none."], "caution": "Some of these results are doubtful; see the notes after them.", "values": {"electron_mass_mₑ": 8.2, "electron_masses_by_direction_mₑ": {"along c": 2.9, "along b": "over 50", "normal to the bc plane": "over 50"}, "electron_density_of_states_mass_mₑ": 8.3, "effective_density_of_conduction_states_at_300_K_per_cm3": 6e+20, "distance_to_the_next_conduction_band_of_its_spin_eV": 0.8, "hole_mass_mₑ": 37, "hole_masses_by_direction_mₑ": {"at 7° from c": 20, "along b": "over 50", "at 7° from the normal to the bc plane": "over 50"}, "hole_density_of_states_mass_mₑ": 18, "effective_density_of_valence_states_at_300_K_per_cm3": 2e+21, "distance_to_the_next_valence_band_of_its_spin_eV": 0.01}, "structure": {"cell": {"a": 12.114, "b": 7.002, "c": 7.585, "beta": 122.02}, "sites": [["K", "4c", 0.0936, 0, 0.3214], ["Cu", "2a", 0, 0.5593, 0], ["Cu", "4c", 0.2467, 0.317, 0.9979], ["Rh", "2b", 0, 0.5721, 0.5], ["F", "4c", 0.0782, 0.5779, 0.3344], ["F", "4c", 0.1182, 0.7774, 0.6636], ["F", "4c", 0.1198, 0.7604, 0.0554], ["F", "4c", 0.1225, 0.3725, 0.6668], ["F", "4c", 0.1232, 0.3625, 0.0735], ["F", "4c", 0.18, 0.0653, 0.9357]], "relaxed_in": "r²SCAN", "starting_structure": "a calculated one from the Alexandria database"}, "ground_state": {"method": "r²SCAN", "program": "dft", "energy_above_hull_meV_per_atom": 31, "magnetic_order": "antiferromagnetic", "kind_of_order_is_decided_in_this_method": false}, "notes_on_the_results": {"notes": ["Electrons: 2.87 mₑ along c, 110 along b and 110 normal to the bc plane, with a harmonic mean of 8.18. Their density-of-states mass, with all bands and valleys, is 8.34 mₑ. At the edge's own wavevector, the next band of its spin lies 0.89 eV higher. Among the states within 0.1 eV of the edge, that vertical distance falls to about 0.80 eV.", "Holes: 19.9 mₑ at 7° from c, 59 along b and 72 at 7° from the normal to the bc plane, with a harmonic mean of 37.0. Their density-of-states mass, with all bands and valleys, is 18.5 mₑ. At the edge's own wavevector, the next band of its spin lies 0.03 eV lower. Among the states within 0.1 eV of the edge, that vertical distance falls to about 0.01 eV.", "The gap of these bands, 0.16 eV, is well under HSE06's, 1.62, but HSE06 can overstate the gaps of such compounds, so either may be the nearer.", "The magnetic cell is twice as large as the crystal's primitive cell. That folds the bands, so the next band can be the same one, brought from another wavevector.", "The remaining notes are on the crystal's structure and ground state.", "The crystal's relaxation began in space group R-3m with 18 atoms in the primitive cell, and didn't keep that symmetry.", "The magnetic order is undecided, since the lowest states are too close to rank with confidence.", "Without a U, the gap in r²SCAN of a compound with moments on an open d shell can be several times too narrow.", "The ground state leaves out spin–orbit coupling, which is strong on Rh, and can change or remove the moments, and with them the order and any gap."], "on_the_method": {"known_error": "We have no test on magnets or on bands as narrow as its electrons' and holes', whose masses depend strongly on the functional, and whose real carriers often hop as small polarons."}}, "run_times": {"this_property": ["r²SCAN single point with band energies, 7 runs (36 atoms, 216 k-points, spin-polarised): from 3.9 min (bands at 33 k-points) to 8.7 min (bands at 160 k-points) on 16 vCPUs (Intel Xeon), summing to 49 min.", "BoltzTraP2, band interpolation and Boltzmann transport (36 atoms, 12 bands, 378 irreducible k-points): 4 s on 4 vCPUs (AMD EPYC).", "Together these used 13 vCPU-hours."]}}